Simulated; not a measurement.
{"formula": "Hf6CuSn2", "space_group": "P-62m", "property": "optical response and colour of a metal", "method": {"name": "r²SCAN", "program": "dft", "known_error": "In our tests on 21 metals, its reflectance near 633 nm missed the measured one by 4 percentage points in the median, but by 19 to 28 in copper, TiN and AuAl₂, and in an earlier test by 38 in VN."}, "notes": ["The spectrum is that of independent particles, without local fields or spin–orbit coupling. The free electrons' damping isn't calculated, but taken as 0.1 eV. The transitions between bands are smeared by 0.1 eV, and their lifetimes, which would smooth peaks and dips, are left out.", "A reflectance is a flat surface's at normal incidence, and the colour is that of its mirror reflection in daylight. They and ε are means over polarisations. The film is free-standing and has that mean ε, and the sunlight is AM1.5G. The sphere is far smaller than the wavelength, and a value for a range is a mean over photon energy.", "The lowest plasmon is taken as the first energy at which ε₁ rises through zero with an ε₂ under 2, or under 5 if that zero is sharp. The strongest peak of energy loss can lie far higher. Over 8 eV ε₁ often grazes zero, so the plasmon can be many eV wide, and another zero could have counted. Its energy hasn't been tested against measurement."], "values": {"unscreened_plasma_energy_of_free_electrons_eV": 3.51, "least_unscreened_plasma_energy_over_polarisations_eV": 1.9, "polarisation_of_plasmon_and_onset": "along c", "lowest_plasmon_eV": 16.28, "interband_onset_eV": null, "reflectance_percent": {"450 nm": 47, "550 nm": 52, "633 nm": 54, "650 nm": 55}, "permittivity_at_633_nm": {"ε1": 0.66, "ε2": 21}, "interband_ε2": {"0.5 eV": 48, "0.75 eV": 29, "1 eV": 19, "1.25 eV": 20, "1.5 eV": 19, "2 eV": 20, "3 eV": 11, "5 eV": 9.3}, "colour_CIELAB": {"L*": 77, "a*": -2, "b*": 5, "C*": 5}, "sunlight_absorbed_by_an_opaque_piece_percent": 46, "daylight_through_a_10_nm_film_percent": 24, "width_of_hyperbolic_range_eV": 0.0, "absorption_of_a_small_sphere_in_water_um2_per_um3": {"400 to 700 nm": 17, "700 to 1350 nm": 5.5}, "mean_interband_ε2_from_800_to_2500_nm": 25}, "structure": {"cell": {"a": 7.734, "c": 3.631}, "sites": [["Hf", "3f", 0.3959, 0, 0], ["Hf", "3g", 0.7547, 0, 0.5], ["Cu", "1a", 0, 0, 0], ["Sn", "2d", "1/3", "2/3", 0.5]], "relaxed_in": "r²SCAN", "starting_structure": "a calculated one from the Alexandria database"}, "ground_state": {"method": "r²SCAN", "program": "dft", "energy_above_hull_meV_per_atom": 0, "magnetic_order": "none"}, "notes_on_the_results": {"notes": ["The free electrons' plasma energy is 3.51 eV (1.9 across c and 5.5 along c). The plasmon is given for light polarised along c, where the crystal conducts best. That polarisation's ε₁ first rises through zero at 1.36 eV, but with an ε₂ of 14 that is too damped to count as a plasmon. The lowest zero that is sharp, or has little loss, is the plasmon at 16.28 eV.", "Up to 8 eV, the mean ε₂ of the transitions between bands has local peaks of 26 at 1.8 eV and 14 at 3.6 eV. For light polarised along c, the ε₂ of the transitions between bands is already over 1 at 0.3 eV, the lowest energy that is looked at, so no onset is given. A clear window, in which it stays under 1 just above the plasmon, is looked for only where the plasmon lies under 5 eV.", "At 633 nm, by axis, ε is 1.7 + 22i across c and −1.5 + 20i along c.", "The absorption of a small sphere of it in water has no strong, clear peak between 0.5 and 5 eV, but rises to 47 μm² per μm³ by 5 eV. The sphere's plasmon needs ε₁ near −3.5 and a small ε₂.", "From 0.68 eV to 1.35 eV, ε₁ is negative for one polarisation and positive for another, and that is the widest of several such stretches. But to count as hyperbolic it has to be larger in size than ε₂ in both, and no such range is 0.05 eV wide. Within that stretch it comes nearest at 1.04 eV, where ε is 11 + 24i across c and −12 + 14i along c."]}, "run_times": {"this_property": ["r²SCAN single point with independent-particle optics (9 atoms, 432 k-points, 188 bands, k·p interpolation between the k-points): 2.2 min on 4 vCPUs (AMD EPYC)."]}}